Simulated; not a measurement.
{"formula": "LiCr5Se8", "space_group": "Cm", "property": "magnetic ground state among collinear orders", "method": {"name": "r²SCAN", "program": "dft", "known_error": "On insulators without a U in our tests, it told rightly whether a magnet has a net moment or is an antiferromagnet in 124 of 135, missed measured ordered moments by 0.4 μB on average, and gave an order to 9 of 22 that really have none. Its competing phases and elements may have used any of our builds. Put on one zero, their energies agreed within 0.13 meV per atom in nine of ten, but about one magnetic run in fifty ended in another state."}, "notes": ["The moments are spins alone, and a site's is that within a sphere whose radius is about 0.4 of its atom's shortest bond.", "A label such as Cr1 counts that element's sites, in the structure's order."], "caution": "Some of these results are doubtful; see the notes after them.", "values": {"magnetic_order": "ferromagnetic", "kind_of_order_is_decided_in_this_method": false, "net_moment_μB_per_formula_unit": 15.0, "magnetisation_T": 0.56, "site_moments_μB": {"Cr1": 2.94, "Cr2": 2.95, "Cr3": 2.91, "Cr4": 2.95, "Cr5": 2.95, "Se1": -0.07, "Se2": -0.17, "Se3": -0.16, "Se4": -0.1, "Se5": -0.12, "Se6": -0.1, "Se7": -0.12, "Se8": -0.12}, "list_of_orders": [{"order": "parallel spins", "energy_meV_per_magnetic_atom": 0}, {"order": "spins opposed in all of the Cr1–Cr2 pairs at 3.12 Å, none of the Cr1–Cr3 pairs at 3.62 Å, all of the Cr1–Cr5 pairs at 3.88 Å, none of the Cr3–Cr4 pairs at 4.63 Å, all of the Cr2–Cr3 pairs at 4.68 Å and all of the Cr1–Cr4 pairs at 4.78 Å", "energy_meV_per_magnetic_atom": 3.4}, {"order": "spins opposed in all of the Cr1–Cr2 pairs at 3.12 Å, none of the Cr1–Cr3 pairs at 3.62 Å, none of the Cr1–Cr5 pairs at 3.88 Å, none of the Cr3–Cr4 pairs at 4.63 Å, all of the Cr2–Cr3 pairs at 4.68 Å and none of the Cr1–Cr4 pairs at 4.78 Å", "energy_meV_per_magnetic_atom": 5.0}]}, "structure": {"cell": {"a": 19.112, "b": 3.648, "c": 9.212, "beta": 105.38}, "sites": [["Li", "2a", 0, 0, 0], ["Cr", "2a", 0.0394, 0, 0.3369], ["Cr", "2a", 0.0847, 0, 0.6882], ["Cr", "2a", 0.3781, 0, 0.3548], ["Cr", "2a", 0.6764, 0, 0.0186], ["Cr", "2a", 0.7226, 0, 0.3786], ["Se", "2a", 0.1408, 0, 0.197], ["Se", "2a", 0.2081, 0, 0.864], ["Se", "2a", 0.2954, 0, 0.5262], ["Se", "2a", 0.465, 0, 0.1817], ["Se", "2a", 0.5508, 0, 0.843], ["Se", "2a", 0.6194, 0, 0.5142], ["Se", "2a", 0.8025, 0, 0.2032], ["Se", "2a", 0.9559, 0, 0.5034]], "relaxed_in": "r²SCAN", "starting_structure": "a calculated one from the Alexandria database"}, "ground_state": {"method": "r²SCAN", "program": "dft", "energy_above_hull_meV_per_atom": 25}, "notes_on_the_results": {"notes": ["By their coarse meshes of k-points, the list's energies can be several meV off.", "The magnetic order is undecided, since the lowest states are too close to rank with confidence. One of them has opposed spins and no net moment, and the values are for another.", "This is the lowest state found from 43 collinear starts. The list's distances and energies, per Cr, are from rougher runs with fewer k-points, on the structure relaxed from parallel spins. With the two compared states relaxed and with the full k-points, the best other state lies 0.8 meV per Cr higher. The gap depends on the order: in r²SCAN and on the same k-points, another state, with opposed spins and no net moment, has a gap that is 0.28 eV wider. The list leaves out further states, from +6.8 up.", "Without a U, the gap in r²SCAN of a compound with moments on an open d shell can be several times too narrow."]}}